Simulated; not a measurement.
{"material": "P6₃/mmc Tb(10-10) on Pnma PdSi(011)", "family": "joints between two conductors", "design": {"substrate": "PdSi", "film": "Tb", "fit": 1}, "method": "One abrupt interface between two stoichiometric slabs in vacuum, at 0 K, with the film strained to the substrate. Indices are on the axes of each space group's standard setting. Each crystal was relaxed beforehand in r²SCAN+rVV10 in VASP. The learned potential PET-MAD ranked its faces and endings, and with D3 chose the arrangement, and but for magnetic metals and some other magnets set the film's thinning and inner displacements and each slab's far face, which DFT holds as they are. r²SCAN+rVV10 in our DFT code (PAW, 480 eV, dipole correction) relaxed up to 6 Å on each side of the interface, and the same atoms of each slab alone, for up to three pairs of endings. The values are those of the pair with the highest work of separation less the cost of its two cuts, which is the potential's less what the bare slabs gain in DFT.", "check_against_measurements": {"summary": "The works were compared with published values for 30 pairs. The 6 pairs of solid elements, whose values rest on estimated surface energies, were 0.27 J/m² off (root mean square), but the 24 of a metal on a carbide, nitride or boride, mostly measured as liquid drops and then raised by 28% (the median by which the solid metals' calculated surface energies exceed their liquids' measured surface tensions), were 1.3 J/m² too high on average, and their differences hardly beat predicting none (1.15 against 1.26 J/m²). The work functions of 41 faces, nearly all of elements, were 0.31 eV off, and 0.11 eV too low on average. Works between other compounds, and the distance, are unchecked. About a fifth of the library was added after this comparison: most of its magnets, ordered alloys and semimetals, every crystal of over 24 atoms, and those with Pr, Nd or a noble gas.", "properties": {"work of separation": {"bar": "missed, with an error in a change of 1.18 J/m², against a bar of 0.45 and 1.44 for predicting no change", "least_change_taken_as_resolved": "1.45 J/m²"}, "contact potential": {"bar": "missed, with an error in a change of 0.41 eV, against a bar of 0.30 and 0.82 for predicting no change", "least_change_taken_as_resolved": "0.45 eV"}}}, "known_limit": "Where our DFT code holds a lanthanide's 4f shell in the core, it uses pslibrary's PAW files with an added f projector. That projector was set by agreement with VASP, so a repeat in VASP isn't wholly independent.", "warnings": ["The 4f electrons of Tb are held in the core, as for a trivalent atom, by pslibrary's PAW files with an added f projector that was set by agreement with VASP.", "Nothing tests whether the two crystals would react, or whether this interface could be grown. Other faces, endings or oxygen contents can give very different values."], "substrate": {"formula": "PdSi", "space_group": "Pnma", "lattice_lengths_A": [5.599, 3.411, 6.148], "face": "(011)", "cells_in_the_ending": 1, "outer_planes_before_relaxing": "Si₂, Pd₂ at 0.8 Å, Pd₂ at 1.1 Å, Si₂ at 1.9 Å", "bare_work_function_eV": 4.85}, "film": {"formula": "Tb", "space_group": "P6_3/mmc", "lattice_lengths_A": [3.636, 3.636, 5.632], "face": "(10-10)", "cells_in_the_ending": 1, "outer_planes_before_relaxing": "Tb, Tb at 1.0 Å", "note": "The lattice lengths are the unstrained crystal's, and the bare levels the strained film's.", "bare_work_function_eV": 3.46}, "fit": "2 cells of Tb(10-10) on 1 of PdSi(011), with [0001] along [100], in 39.4 Å² and 48 atoms; the film is strained by −0.6% and −3.3% in the plane and +1.2% along its normal", "values": {"work_of_separation_J_per_m2": 3.86, "shortest_distance_across_A": 2.85, "contact_potential_eV": -1.39}, "standard_errors": {}, "definitions": {"work_of_separation_J_per_m2": "The energy to part the interface into two relaxed slabs, with the film still strained.", "shortest_distance_across_A": "The shortest distance between an atom of the substrate and one of the film.", "contact_potential_eV": "The film's work function less the substrate's, on the bare faces that join."}, "search": ["the learned potential PET-MAD, with D3's dispersion, relaxed 32 placings, and has a work of separation of 3.90 J/m² for this one", "PdSi ends, before relaxing and in one cell of its face, in Si₂, Pd₂ at 0.8 Å, Pd₂ at 1.1 Å, Si₂ at 1.9 Å", "Tb ends, before relaxing and in one cell of its face, in Tb, Tb at 1.0 Å", "the potential has no spin, and was given Y in place of Tb"], "other_endings": [], "bonding": "shortest distance across 2.85 Å (Tb–Si, the film's atom first); contacts within 1.17 times their covalent radii and 0.7 Å of both atoms' shortest: Tb–Si 25.4 per nm² at 2.85–3.31 Å, Tb–Pd 20.3 per nm² at 2.98–3.50 Å", "structure": {"cell_A": [[5.599, 0.0, 0.0], [0.0, 7.031, 0.0], [0.0, 0.0, 35.84]], "symbols": "Si Si Pd Pd Pd Pd Si Si Si Si Pd Pd Pd Pd Si Si Si Si Pd Pd Pd Pd Si Si Si Si Pd Pd Pd Pd Si Si Tb Tb Tb Tb Tb Tb Tb Tb Tb Tb Tb Tb Tb Tb Tb Tb", "substrate_atoms": 32, "positions_from_the_learned_potential_A": [[1.86, 0.62, 6.68], [0.95, 4.14, 6.69], [2.8, 2.75, 7.43], [0.0, 6.27, 7.43], [2.73, 5.57, 7.72], [0.07, 2.05, 7.71], [3.8, 0.63, 8.31], [4.6, 4.15, 8.31], [1.81, 2.1, 9.5], [0.99, 5.61, 9.5], [2.83, 4.21, 10.27], [5.57, 0.69, 10.26], [2.79, 0.05, 10.57], [0.01, 3.56, 10.57], [3.77, 2.15, 11.34], [4.63, 5.67, 11.35], [1.83, 3.69, 12.42], [0.97, 0.18, 12.42], [2.82, 5.82, 13.19], [5.58, 2.3, 13.19], [2.77, 1.63, 13.52], [0.03, 5.15, 13.52], [3.78, 3.75, 14.25], [4.62, 0.23, 14.25], [1.82, 5.19, 15.4], [0.98, 1.68, 15.4], [2.83, 0.23, 16.11], [5.57, 3.74, 16.12], [2.79, 3.15, 16.37], [0.02, 6.66, 16.37], [3.9, 5.21, 17.27], [4.49, 1.69, 17.27], [4.22, 1.59, 29.16], [1.42, 6.86, 28.01], [4.22, 3.35, 26.04], [1.42, 1.59, 24.92], [4.2, 1.6, 22.8], [1.42, 6.87, 21.69], [4.17, 3.39, 19.59], [1.47, 1.58, 18.51], [4.22, 5.11, 29.16], [1.42, 3.34, 28.01], [4.22, 6.87, 26.04], [1.42, 5.11, 24.92], [4.21, 5.12, 22.8], [1.39, 3.35, 21.69], [4.23, 6.9, 19.59], [1.34, 5.09, 18.51]], "relaxed_positions_A": [[1.86, 0.62, 6.68], [0.95, 4.14, 6.69], [2.8, 2.75, 7.43], [0.0, 6.27, 7.43], [2.73, 5.57, 7.72], [0.07, 2.05, 7.71], [3.8, 0.63, 8.31], [4.6, 4.15, 8.31], [1.81, 2.1, 9.5], [0.99, 5.61, 9.5], [2.83, 4.21, 10.27], [5.57, 0.69, 10.26], [2.79, 0.05, 10.57], [0.01, 3.56, 10.57], [3.77, 2.15, 11.34], [4.63, 5.67, 11.35], [1.81, 3.68, 12.43], [0.99, 0.17, 12.43], [2.83, 5.78, 13.21], [5.57, 2.26, 13.21], [2.76, 1.62, 13.53], [0.04, 5.14, 13.53], [3.8, 3.72, 14.28], [4.6, 0.21, 14.28], [1.82, 5.24, 15.44], [0.98, 1.73, 15.44], [2.83, 0.29, 16.18], [5.57, 3.81, 16.18], [2.79, 3.19, 16.43], [0.01, 6.7, 16.43], [3.89, 5.26, 17.32], [4.51, 1.75, 17.32], [4.2, 1.63, 29.16], [1.4, 6.9, 28.01], [4.2, 3.39, 26.04], [1.41, 1.63, 24.92], [4.21, 1.64, 22.83], [1.43, 6.9, 21.73], [4.16, 3.45, 19.64], [1.46, 1.63, 18.59], [4.2, 5.14, 29.16], [1.4, 3.38, 28.01], [4.2, 6.9, 26.04], [1.41, 5.14, 24.92], [4.2, 5.16, 22.83], [1.37, 3.38, 21.73], [4.24, 6.96, 19.64], [1.34, 5.14, 18.59]], "largest_force_eV_per_A": 0.022}, "run_times": ["structure search with the learned potential PET-MAD and D3 (48 atoms): 131 s on 16 vCPUs (AMD EPYC).", "r²SCAN+rVV10 relaxation of a slab in our DFT code, 3 runs (16 to 48 atoms): 19 to 66 s each on 16 vCPUs (AMD EPYC, Intel Xeon).", "r²SCAN+rVV10 single point of a slab in our DFT code, 3 runs (16 to 48 atoms): 39 to 88 s each on 16 vCPUs (AMD EPYC, Intel Xeon)."]}